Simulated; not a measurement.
{"formula": "Ni3CuAl2", "space_group": "Cmmm", "property": "Bader charges", "method": {"name": "r²SCAN, with Bader's analysis of the density", "program": "our DFT code", "known_error": "In our tests on over 100 crystals, our DFT code's and VASP's mean charges of an element differed by 0.01 e in the median, and by about 0.3 e at most, in perchlorates, where our DFT code's match a calculation with all the electrons."}, "notes": ["Sites are numbered by element in the order of the structure's list, and are given only where an element's atoms differ by 0.05 e or more.", "A Bader charge is not an oxidation state: in a salt it's usually smaller, and in an alloy it also counts how the atoms share the space.", "Our own script averages the atoms' charges, and gives any maximum of the density on a bond between two like atoms of a non-metal or metalloid to those atoms.", "Electrons between the atoms, as in an electride, count as an atom's unless the density has a maximum there."], "caution": "The crystal's structure or ground state is in some doubt; see the notes after the results.", "values": {"mean_charges_e": {"Ni": -1.06, "Cu": -0.49, "Al": 1.84}, "charges_of_unlike_sites_e": {"Ni1": -0.78, "Ni2": -1.21}, "mean_basin_volumes_Å3": {"Ni": 14.8, "Cu": 12.6, "Al": 5.9}}, "structure": {"cell": {"a": 3.451, "b": 11.284, "c": 3.531}, "sites": [["Ni", "2a", 0, 0, 0], ["Ni", "4j", 0, 0.1664, 0.5], ["Cu", "2c", 0.5, 0, 0.5], ["Al", "4i", 0, 0.3404, 0]], "relaxed_in": "r²SCAN", "starting_structure": "a calculated one from the Alexandria database"}, "ground_state": {"method": "r²SCAN", "program": "our DFT code", "energy_above_hull_meV_per_atom": 62, "magnetic_order": "none"}, "notes_on_the_results": {"notes": ["The remaining notes are on the crystal's structure and ground state.", "Another structure of this formula, one from Alexandria in space group P4/mmm, lies 29 meV per atom below the crystal."]}, "run_times": {"this_property": ["Our DFT code, r²SCAN single point with Bader charges (6 atoms, 1,344 k-points): 30 s on 4 vCPUs (Intel Xeon)."]}}